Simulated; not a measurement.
{"formula": "Y0.25La0.75B4", "space_group": "P4/mbm", "property": "random alloy", "of": {"alloy": "Y1-xLaxB4", "x": 0.75}, "method": {"name": "r²SCAN on a special quasirandom cell of 80 atoms, at 0 K and without the entropy of mixing", "program": "The DFT code, and icet 4.0 for the arrangement", "known_error": "We have no test on such alloys, and in our tests on eight alloys of two metals, the mixing energy missed the measured or fitted one by 17 meV per atom on average, and by 48 in Cu–Au."}, "notes": ["In our tests two codes' mixing energies differed by up to 1.3 meV per atom, which here would be 0.03 eV in the interaction parameter.", "Neither end member was found to have moments, and the cell was calculated without spin.", "The cell holds only 4 Y atoms, so it is a rough stand-in for a random alloy.", "The distances are means over each shared site's 18 nearest atoms."], "values": {"mixing_energy_meV_per_atom": 6.4, "interaction_parameter_eV_per_shared_site": 0.171, "formation_energy_eV_per_atom": -0.626, "density_g_per_cm3": 5.14, "volume_Å3_per_atom": 10.96, "volume_above_vegards_law_percent": 0.1, "mean_nearest_neighbour_distances_Å": {"Y–B": 2.88, "La–B": 2.9}}, "structure": {"cell": {"a": 7.268, "c": 4.15}, "sites": [[{"Y": 0.25, "La": 0.75}, "4g", 0.1829, 0.6829, 0], ["B", "4e", 0, 0, 0.2055], ["B", "4h", 0.4116, 0.9116, 0.5], ["B", "8j", 0.0387, 0.1735, 0.5]], "relaxed_in": "r²SCAN", "starting_structure": "one between the relaxed YB4 and LaB4, both begun in the structure of YB4, which is a calculated one from the Materials Project"}, "ground_state": {"method": "r²SCAN", "program": "dft", "energy_above_hull_meV_per_atom": 6}, "notes_on_the_results": {"notes": ["The mixing energy takes the end members on the cell's own k-points, and would be 6.2 meV per atom with them on their usual meshes. In our tests on small cells of metals, the k-points left errors of up to 4 meV per atom in the mixing energy.", "The structure is the supercell's average, in YB4's symmetry, and the atoms lie up to 0.05 Å from its sites. A learned potential took the relaxation's first steps, and DFT finished it.", "The formation energy is relative to double hcp La, hcp Y (ferromagnetic in r²SCAN, unlike the real metal; the moments lower that metal by about 40 meV per Y atom) and α-rhombohedral B."]}, "run_times": {"this_property": ["r²SCAN single point, 3 runs (20 atoms): from 10 s (48 k-points, spin-polarised) to 17 s (160 k-points, light settings) on 4 vCPUs, summing to 37 s.", "r²SCAN single point (20 atoms, 432 k-points): 7 s on 16 vCPUs (AMD EPYC).", "r²SCAN relaxation (20 atoms, 180 k-points, 5 steps): 8 s on 16 vCPUs (AMD EPYC).", "r²SCAN single point with band energies (20 atoms, 216 k-points, bands at 115 k-points): 10 s on 16 vCPUs (AMD EPYC).", "The learned potential PET-MAD, first guess at the structure, which DFT may not use (20 atoms): 15 s on 4 vCPUs (Intel Xeon).", "r²SCAN single point, 3 runs (20 atoms): from 9 s (160 k-points, light settings) to 16 s (54 k-points, spin-polarised) on 4 vCPUs, summing to 39 s.", "r²SCAN single point, 4 runs: from 8 s (20 atoms, 384 k-points) to 2.6 min (80 atoms, 5×5×5 k-mesh) on 16 vCPUs (AMD EPYC), summing to 3.0 min.", "r²SCAN relaxation, 2 runs: 5 s (20 atoms, 160 k-points, 6 steps) and 82 s (80 atoms, 48 k-points, 5 steps) on 16 vCPUs (AMD EPYC).", "r²SCAN single point with band energies, 2 runs (20 atoms, 192 k-points): 5 s (bands at 118 k-points) and 11 s (bands at 323 k-points) on 16 vCPUs (AMD EPYC).", "r²SCAN single point with band energies, 2 runs (20 atoms, 192 k-points): 17 s (bands at 15 k-points) and 22 s (bands at 17 k-points) on 4 vCPUs.", "The learned potential PET-MAD, relaxations of the shaken end members, with the choice of their supercell, 2 runs: 40 s (120 atoms) and 71 s (80 atoms) on 4 vCPUs.", "HSE06 single point with band energies, 2 runs (20 atoms, bands at 6 k-points): 23 s (108 k-points) and 27 s (64 k-points) on 16 vCPUs (AMD EPYC).", "icet and the learned potential PET-MAD, search for a special quasirandom structure, and its relaxation to start DFT from (80 atoms): 34 s on 4 vCPUs (Intel Xeon).", "Together these used 1.9 vCPU-hours.", "Its runs, timed or not, include those on its pure end members."]}}